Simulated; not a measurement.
{"formula": "Ni(NO3)3", "space_group": "Ima2", "property": "a calculation that gave no result", "of": {"calculation": "a swap", "settings": {"elements": "electronegative"}}, "method": {"name": "a swap, for the crystal as relaxed in r²SCAN+U (U = 2.4 eV on Ni)", "program": "dft"}, "notes": ["The remaining notes are on the crystal's structure and ground state.", "r²SCAN+U can choose the wrong magnetic order, or give one to a crystal that really has none."], "caution": "The crystal's structure or ground state is in some doubt; see the notes after the results.", "structure": {"cell": {"a": 11.747, "b": 8.186, "c": 8.562}, "sites": [["Ni", "4a", 0, 0, 0], ["N", "4b", 0.25, 0.0018, 0.0025], ["N", "8c", 0.0023, 0.7234, 0.2304], ["O", "4b", 0.25, 0.6445, 0.5151], ["O", "8c", 0.0449, 0.6445, 0.6807], ["O", "8c", 0.0471, 0.6792, 0.3593], ["O", "8c", 0.0711, 0.1472, 0.6645], ["O", "8c", 0.1598, 0.0878, 0.9957]], "relaxed_in": "r²SCAN+U (U = 2.4 eV on Ni)", "starting_structure": "a calculated one from the Alexandria database"}, "ground_state": {"method": "r²SCAN+U", "program": "dft", "energy_above_hull_meV_per_atom": 51, "magnetic_order": "ferromagnetic"}, "notes_on_the_results": {"notes": ["It was stopped before it finished.", "The remaining notes are on the crystal's structure and ground state.", "The crystal's relaxation began in space group Cc with 26 atoms in the primitive cell, and ended within 0.03 Å of the higher symmetry of space group Ima2.", "The crystal comes out as a metal with its U, which suits insulators: a U favours moments, and an order of charges or orbitals that would open a gap can be missed."]}, "run_times": {"this_calculation": ["The learned potential PET-OMat, relaxations of a supercell with an antisite pair, 2 runs (104 atoms): 3.2 min (4 defect positions) and 6.6 min (33 defect positions) on 16 vCPUs (AMD EPYC).", "r²SCAN+U relaxation in a fixed cell, 33 runs (104 atoms, 12 k-points, spin-polarised): from 50 min (13 steps) to 4.7 h (19 steps) on 16 vCPUs, summing to 77 h.", "r²SCAN+U relaxation in a fixed cell (104 atoms, 12 k-points, spin-polarised, 21 steps): 4.5 h on 32 vCPUs (AMD EPYC).", "r²SCAN+U single point, 2 runs (26 atoms, spin-polarised): 38 s (48 k-points) and 6.8 min (384 k-points) on 16 vCPUs (AMD EPYC).", "r²SCAN+U single point, 6 runs (104 atoms, 96 k-points, spin-polarised): 37 to 84 min each on 32 vCPUs, summing to 6.1 h.", "r²SCAN+U relaxation in a fixed cell, with its SCF unconverged, 3 runs (104 atoms, 12 k-points, spin-polarised): from 4.0 h (27 steps) to 4.8 h (33 steps) on 16 vCPUs, summing to 13 h.", "r²SCAN+U relaxation in a fixed cell, unfinished, 2 runs (104 atoms, 12 k-points, spin-polarised): 5.0 h each on 16 vCPUs (AMD EPYC).", "r²SCAN+U relaxation in a fixed cell, unfinished, 2 runs (104 atoms, 12 k-points, spin-polarised): 5.0 h each on 32 vCPUs (AMD EPYC).", "Together these used 2256 vCPU-hours."]}}